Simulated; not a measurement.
{"formula": "C18H32CuN2O8P2", "space_group": "P-1", "property": "orbital make-up of the electronic states", "method": {"name": "r²SCAN+rVV10, with Löwdin's projections of the states", "program": "our DFT code", "known_error": "In our tests on 61 crystals, our DFT code and VASP agreed within 0.05 eV on a centre and 1 point on a share nine times in ten, but another choice of orbitals often changes a share by 10 to 60% of itself, and typically moves a centre by 0.1 eV, or by 0.3 for an early metal's d and 0.7 for a metal's p."}, "notes": ["Our DFT code projects the states on free atoms' orbitals, made orthogonal by Löwdin's method, and our own script averages over energy, so counts and shares are approximate.", "A shell's centre is the mean energy of the middle 80% of its filled states, over all its element's atoms, and its marks are the means around their 10% and 90% points. Its count includes its share of the bonds, so a formally empty shell has one too.", "What a shell has below the lowest energy that is counted, as in the 2s bands of N, O and F, is left out, so its count can be short.", "Energies are from the valence-band top, and states are counted down to −12 eV. A shell may have gaps between its marks, so its centre is a mean and needn't be a level. Weight in a distant band can pull a mark far out, and the centre too.", "The shares of the highest filled and the lowest empty state are means over any states that are degenerate with them. Those within 0.3 eV can differ, since a flatter band nearby can outweigh that state.", "The rest of the states lies in shells that aren't named, such as most elements' outer s, or in no orbital, as between the atoms. Most metals' empty p shells aren't projected on, so their neighbours' counts and shares take in part of that weight.", "The remaining notes are on the crystal's structure and ground state.", "r²SCAN binds monovalent Cu in oxides too weakly against divalent Cu and the metal, by about 0.1 eV for each Cu atom in our test against measurement. So it makes Cu₂O unstable against CuO and Cu, though the real one is stable.", "Without a U, the gap in r²SCAN+rVV10 of a compound with moments on an open d shell can be several times too narrow.", "r²SCAN+rVV10 can choose the wrong magnetic order, or give one to a crystal that really has none."], "caution": "The crystal's structure or ground state is in some doubt; see the notes after the results.", "values": {"filled_shells": {"N 2p": {"electrons_per_atom": 3.4, "centre_eV": -5.08, "lower_mark_eV": -9.3, "upper_mark_eV": -1.9}, "H 1s": {"electrons_per_atom": 0.6, "centre_eV": -5.31, "lower_mark_eV": -8.7, "upper_mark_eV": -2.9}, "Cu 3d": {"electrons_per_atom": 9.2, "centre_eV": -1.87, "lower_mark_eV": -4.4, "upper_mark_eV": -0.3}, "C 2p": {"electrons_per_atom": 2.9, "centre_eV": -4.85, "lower_mark_eV": -8.5, "upper_mark_eV": -2.1}, "P 3p": {"electrons_per_atom": 1.3, "centre_eV": -5.83, "lower_mark_eV": -9.1, "upper_mark_eV": -2.8}, "O 2p": {"electrons_per_atom": 5.0, "centre_eV": -3.67, "lower_mark_eV": -7.7, "upper_mark_eV": -1.4}}, "shares_within_0.3_eV_of_the_valence_band_top_percent": {"Cu 3d": 51, "O 2p": 26, "N 2p": 11, "C 2p": 4, "H 1s": 2, "P 3p": 1, "the rest": 7}, "shares_within_0.3_eV_of_the_conduction_band_bottom_percent": {"C 2p": 41, "Cu 3d": 27, "N 2p": 20, "O 2p": 5, "H 1s": 1, "P 3p": 1, "the rest": 6}, "shares_of_the_highest_filled_state_percent": {"Cu 3d": 67, "O 2p": 25, "N 2p": 2, "C 2p": 1, "the rest": 4}, "shares_of_the_lowest_empty_state_percent": {"Cu 3d": 58, "N 2p": 12, "O 2p": 10, "C 2p": 7, "H 1s": 2, "P 3p": 1, "the rest": 9}, "other_spins_edge_below_the_valence_band_top_eV": 0.16, "other_spins_edge_above_the_conduction_band_bottom_eV": 0.2, "top_and_bottom_have_opposite_spins": false}, "structure": {"cell": {"a": 6.625, "b": 9.015, "c": 9.696, "alpha": 79.07, "beta": 83.19, "gamma": 74.16}, "sites": [["N", "2i", 0.1881, 0.9877, 0.8234], ["H", "2i", 0.0251, 0.0739, 0.2769], ["H", "2i", 0.017, 0.493, 0.8003], ["H", "2i", 0.0305, 0.4927, 0.6172], ["H", "2i", 0.0076, 0.2834, 0.0528], ["H", "2i", 0.0858, 0.3136, 0.7353], ["H", "2i", 0.1809, 0.9335, 0.4931], ["H", "2i", 0.1759, 0.7538, 0.3913], ["H", "2i", 0.2472, 0.2473, 0.0105], ["H", "2i", 0.2713, 0.5676, 0.493], ["H", "2i", 0.3324, 0.3303, 0.3896], ["H", "2i", 0.3559, 0.3347, 0.2056], ["H", "2i", 0.3506, 0.9465, 0.3065], ["H", "2i", 0.3597, 0.4612, 0.9375], ["H", "2i", 0.4247, 0.0429, 0.9078], ["H", "2i", 0.448, 0.6568, 0.3787], ["H", "2i", 0.452, 0.6148, 0.7128], ["Cu", "1a", 0, 0, 0], ["C", "2i", 0.0144, 0.5669, 0.2795], ["C", "2i", 0.1237, 0.9571, 0.7086], ["C", "2i", 0.248, 0.5632, 0.273], ["C", "2i", 0.2414, 0.9611, 0.581], ["C", "2i", 0.2889, 0.6404, 0.3908], ["C", "2i", 0.3803, 0.3935, 0.2885], ["C", "2i", 0.3753, 0.0196, 0.8137], ["C", "2i", 0.4358, 0.9973, 0.5678], ["C", "2i", 0.4981, 0.9744, 0.3103], ["P", "2i", 0.315, 0.6735, 0.1038], ["O", "2i", 0.1403, 0.2024, 0.0669], ["O", "2i", 0.2231, 0.8466, 0.1079], ["O", "2i", 0.2473, 0.6123, 0.9861], ["O", "2i", 0.4367, 0.3554, 0.9074]], "relaxed_in": "r²SCAN+rVV10", "starting_structure": "a measured one from the Crystallography Open Database"}, "ground_state": {"method": "r²SCAN+rVV10", "program": "our DFT code", "energy_above_hull_meV_per_atom": 127, "magnetic_order": "ferromagnetic", "kind_of_order_is_decided_in_this_method": false}, "notes_on_the_results": {"notes": ["The remaining notes are on the crystal's structure and ground state.", "Its volume ends 5% smaller than in the measured structure from which it began. The calculation leaves out thermal and zero-point expansion.", "The magnetic order is undecided, since the lowest states are too close to rank with confidence."]}, "run_times": {"this_property": ["Our DFT code, r²SCAN+rVV10 single point with density of states (63 atoms, 36 k-points, 378-point k-mesh for the density of states, spin-polarised): 13 min on 16 vCPUs (AMD EPYC)."]}}